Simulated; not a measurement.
{"formula": "Lu5Sn3", "space_group": "P6_3/mcm", "property": "an error bar on a formation energy", "method": {"name": "BEEF-vdW's ensemble, starting from the crystal as relaxed in r²SCAN", "program": "VASP 6.6.1", "settings": {"compare": "elements"}, "run_in": "BEEF-vdW", "as_run": ["Energies in BEEF-vdW, by VASP. Each spread is one standard deviation over its ensemble of functionals, with the structures and densities held.", "The crystal was relaxed again in BEEF-vdW, and its volume grew by 2.4%."], "by_quantity": ["formation energy: BEEF-vdW, with its ensemble's spread"], "in_general": "The crystal, its elements and competing phases are relaxed in BEEF-vdW, which has an ensemble of variants (Wellendorff et al., 2012). All variants are GGAs with the same dispersion, so their spread misses shared errors. Of our 124 nonmagnetic compounds, 65% had a measured enthalpy within one spread. BEEF-vdW's formation enthalpies averaged 0.18 eV per atom too shallow for insulators, 0.12 for carbides, nitrides and borides, and about right for intermetallics. VASP gives the energies, their parts, forces and stresses, and ASE makes the ensemble's members from the parts. Our own scripts step the structures to their minima, take differences between phases, and work out the members' spread and shares."}, "notes": ["Energies in BEEF-vdW, by VASP. Each spread is one standard deviation over its ensemble of functionals, with the structures and densities held.", "It wasn't set against any competing phase."], "structure": {"cell": {"a": 8.717, "c": 6.356}, "sites": [["Lu", "4d", "1/3", "2/3", 0], ["Lu", "6g", 0.2374, 0, 0.25], ["Sn", "6g", 0.6054, 0, 0.25]], "relaxed_in": "r²SCAN", "starting_structure": "a calculated one from the Materials Project"}, "values": {"formation_energy_in_BEEF-vdW_in_eV_per_atom": -0.603, "spread_of_the_formation_energy_over_BEEF-vdW's_ensemble_in_eV_per_atom": 0.142}, "notes_on_the_results": {"notes": ["The crystal was relaxed again in BEEF-vdW, and its volume grew by 2.4%.", "Formation energy: −0.603 eV per atom, with a spread of 0.142, from hcp Lu (space group P6_3/mmc) and grey Sn (space group Fd-3m)."], "on_the_method": {"uncertainty_of_the_calculation": {"formation energy": "0.14 eV per atom"}}}, "run_times": {"this_calculation": ["VASP, BEEF-vdW single point, 2 runs (16 atoms): 72 s (3×3×3 k-mesh, light settings) and 2.5 min (175 k-points) on 32 vCPUs (Intel Xeon).", "The learned potential PET-OMat, finite-difference Hessian to precondition DFT's relaxation (16 atoms): 7 s on 4 vCPUs (AMD EPYC).", "VASP, BEEF-vdW relaxation (16 atoms, 80 k-points, 4 steps): 8.9 min on 32 vCPUs (Intel Xeon).", "VASP, BEEF-vdW single point with its error ensemble (16 atoms, 175 k-points): 4.8 min on 32 vCPUs (AMD EPYC).", "VASP, BEEF-vdW single point with its error ensemble, 2 runs (2 atoms): 30 s (11×11×11 k-mesh) and 73 s (2,250 k-points) on 16 vCPUs (AMD EPYC).", "Together these used 9.7 vCPU-hours."]}}